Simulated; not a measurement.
{"formula": "ZrO2", "space_group": "P4_2/nmc", "property": "electronic permittivity and Born charges", "method": {"name": "HSE06 perturbation theory, with the ions held, on the structure from r²SCAN", "program": "dft", "known_error": "In our tests of HSE06 on 19 crystals without moments, the electronic permittivity was typically 2% from the measured one, and at worst 35% too low."}, "notes": ["The indices and the reflectance, at normal incidence, hold well below the gap and above the vibrations, and the polarisability is by Clausius and Mossotti's relation. A single permittivity is a mean over directions, and the single index and the reflectance follow from the mean electronic permittivity. The principal indices are listed lowest first, and the birefringence is their spread.", "Tensors have x along a and y in the plane of a and b, and a Born tensor is that of the atom at its site's listed position, with a row for each direction of the field.", "The structure's stability wasn't tested in HSE06.", "The remaining notes are on the crystal's structure and ground state.", "The gap in r²SCAN is typically 20 to 30% too narrow, by our tests."], "values": {"electronic_permittivity": 4.74, "refractive_index": 2.18, "principal_refractive_indices": [2.103, 2.213, 2.213], "birefringence": 0.11, "reflectance_below_the_gap": 0.137, "electronic_polarisability_Å3_per_formula_unit": 4.49, "electronic_permittivity_tensor": [[4.9, 0, 0], [0, 4.9, 0], [0, 0, 4.42]], "born_charges_e": [{"site": "Zr", "mean": 5.38, "tensor": [[5.63, 0, 0], [0, 5.63, 0], [0, 0, 4.88]]}, {"site": "O", "mean": -2.69, "tensor": [[-2.05, 0, 0], [0, -3.58, 0], [0, 0, -2.44]]}]}, "measured": ["Measured: electronic permittivity 4.9 (tetragonal, orientation average).", "Measured: electronic permittivity 4.9 (tetragonal, average over directions).", "Measured on ZrO2 (tetragonal, P42/nmc): refractive index 2.05 (film, visible region, approximate).", "Measured on ZrO2 (baddeleyite, P21/c): size of the birefringence 0.07 (greatest minus least index).", "Measured on ZrO2 (phase not stated): size of the birefringence 0.07."], "structure": {"origin_choice": 2, "cell": {"a": 3.601, "c": 5.228}, "sites": [["Zr", "2a", 0.75, 0.25, 0.75], ["O", "4d", 0.25, 0.25, 0.0532]], "relaxed_in": "r²SCAN", "starting_structure": "a calculated one from the Materials Project"}, "ground_state": {"method": "r²SCAN", "program": "dft", "energy_above_hull_meV_per_atom": 27, "magnetic_order": "none"}, "notes_on_the_results": {"notes": ["The remaining notes are on the crystal's structure and ground state.", "The crystal lies 27 meV per atom above another structure of this formula, a measured one (COD 2300296) in space group P2_1/c."]}, "run_times": {"this_property": ["HSE06 single point (6 atoms, 36 k-points): 6 s on 16 vCPUs (AMD EPYC).", "HSE06 DFPT permittivity and Born charges with their ground state (6 atoms, 36 k-points, 144-point k-mesh for the field's response in a reduced basis, 48-point k-mesh for the exact exchange in that response): 4.5 min on 16 vCPUs (Intel Xeon).", "Together these used 74 vCPU-minutes."]}}